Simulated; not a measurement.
{"material": "amorphous SiO₂/largely crystalline HfO₂ with an oxide layer of Eu", "family": "dipole layers between amorphous silica and largely crystalline hafnia", "design": {"dopant": "Eu", "codopant": null, "share": 50}, "added_cations_1e14_per_cm2": {"Eu": 7.26}, "method": "Learned potentials made this structure. NEP89 quenched the two films, and PET-MAD relaxed them, and then, with every mass set to 25 u, melted the middle of the stack at 5000 K, held it at 3200 K for 4.5 ps, cooled it to 1400 K in 9 ps and then to 100 K, and relaxed it. r²SCAN in VASP at 420 eV (PAW, Γ point, dipole correction) then relaxed it for up to 12 steps, towards 0.12 eV/Å. Atoms tagged 0 stayed where the potentials put them, and those tagged 2 moved as one body. A threshold shift is the vacuum step of a blank, which is the same stack with a layer of HfO₂, less this stack's. The learned potential is poor for open 4f shells, so it melted Y in place of Eu, and only the DFT relaxation tells the two apart. There Eu is trivalent, with its 4f electrons held in the core, so their levels are left out of the gap. Our DFT code has no PAW file of Eu, Gd or Yb with 4f in the core, so VASP calculated these cells. The undoped ones are our DFT code's.", "check_against_measurements": "This method missed its check: for six elements, differences between mean shifts were 0.32 V off, where 0.25 was allowed and predicting no change gives 0.44. That supports a large change's direction, and not its size. The other quantities are unchecked. No measured shift was compared for Eu.", "limits": "There is no silicon channel, gate metal or fixed charge, and the layer was put at the interface by hand. The potentials have no explicit long-range electrostatics. PET-MAD's energies favour large dipoles more than r²SCAN's do, so it probably exaggerates differences between layers. The slab's free faces can set its gap. The melt's height is fixed by an assumed volume for each oxide, which the added thickness mostly repeats.", "note": "This is one small glass. Its step scatters from glass to glass by 0.6 to 1.2 V, depending on the layer, so only the mean of many is a prediction. A state's shares are of its weight inside VASP's PAW spheres, and another division would give other shares.", "zero_of_the_shifts": "The blank only adds HfO₂ to HfO₂, which should shift nothing, yet its vacuum step lies 0.26 ± 0.05 V from that of the stack with no layer, for an unknown cause. So the zero of these shifts is unsure by about that much, and those from the blank were mostly more negative than the measured ones.", "threshold_shift_of_all_cells_V": {"mean": -0.406, "standard_error": 0.071, "cells": 128, "mean_from_the_stack_with_no_layer": -0.141}, "r2SCAN": {"vacuum_step_hafnia_less_silica_eV": -0.584, "slab_gap_eV": 3.787, "highest_filled_state_shares": {"O": 0.94, "Si": 0.0, "Hf": 0.06, "Eu": 0.0}, "lowest_empty_state_shares": {"O": 0.16, "Si": 0.01, "Hf": 0.33, "Eu": 0.5}, "threshold_shift_V": -0.844, "largest_force_left_eV_per_angstrom": 0.126, "dopants": {"Eu": {"effective_coordination_number": 5.18, "oxygen_bond_angstrom": 2.299, "share_of_its_oxygens_on_Si": 0.53, "share_of_its_oxygens_on_Hf": 0.53}}, "Si_O_Si_bridges": 40, "oxygens_on_one_Si": 16, "O_O_bonds": 0}, "structure_from_the_learned_potentials": {"cell_angstrom": [10.5, 10.5, 29.0], "elements": "O Si Si Si O O O Si O O O Si Si O Si O Si Si Si O Si O O Si O O O Si Si O O O O O Si O O Si O O Si O O O O Si O O Si O O O O Si O Si O O O Si Si O O Si O O O O O O O O O O O O O O O Hf O O O Hf O O O Hf O O Hf O Hf O O O O Hf O O O Hf O O Hf O O Hf Hf Hf O O O Hf O Hf O O O O O Hf Hf Hf Hf O O O Hf Hf O O Hf O O O Hf Hf Hf O Hf O O O O Eu O O O O O Eu O Eu O Eu Eu O Eu Eu Eu O O O", "tags": "00111100000110111001000110100110001110100111110011010100111110001101111012212111111212121221211121122221122121122121221212122111122212221121222111111111111111111111", "positions_angstrom": [[3.377, 3.662, 5.768], [4.443, 4.417, 6.752], [7.282, 6.756, 8.822], [3.467, 3.896, 12.698], [5.775, 6.847, 15.454], [3.106, 8.03, 12.391], [4.053, 10.207, 8.217], [3.452, 9.07, 7.214], [10.32, 10.194, 5.582], [0.429, 7.787, 6.865], [9.6, 4.135, 7.08], [6.71, 9.476, 13.063], [4.484, 0.387, 9.607], [0.727, 4.237, 5.124], [6.253, 2.735, 13.635], [3.183, 5.346, 13.339], [3.589, 9.57, 12.339], [1.226, 7.245, 8.213], [0.24, 4.218, 8.198], [6.976, 7.862, 12.988], [5.361, 7.169, 6.696], [0.87, 9.965, 8.037], [9.397, 2.346, 5.091], [9.622, 8.465, 10.018], [3.528, 4.026, 11.055], [4.699, 8.564, 6.31], [8.314, 1.94, 10.505], [9.644, 3.925, 5.493], [10.428, 0.563, 8.712], [2.601, 0.166, 12.982], [0.652, 1.342, 9.918], [4.219, 6.012, 6.629], [7.773, 5.666, 7.724], [6.551, 6.678, 5.704], [9.097, 3.338, 10.789], [3.864, 1.87, 9.735], [10.128, 3.795, 9.64], [0.819, 9.331, 6.536], [4.686, 3.23, 13.631], [2.749, 7.837, 8.052], [1.814, 3.294, 5.971], [8.108, 4.545, 11.083], [9.824, 3.133, 12.289], [7.436, 9.914, 14.438], [7.546, 3.74, 13.507], [6.531, 4.935, 11.011], [6.019, 4.172, 6.359], [0.948, 5.666, 8.31], [7.04, 1.068, 11.032], [6.091, 0.636, 9.798], [9.992, 1.498, 7.458], [9.491, 8.141, 11.609], [1.41, 1.772, 5.56], [4.327, 3.415, 9.77], [2.364, 9.515, 6.086], [7.235, 5.285, 6.214], [6.661, 6.313, 10.225], [6.303, 1.856, 12.252], [0.575, 7.853, 9.582], [5.867, 5.778, 16.684], [9.149, 3.974, 13.639], [4.112, 3.984, 8.277], [5.928, 7.349, 8.224], [10.37, 1.303, 5.877], [5.74, 5.273, 12.336], [6.471, 6.76, 17.867], [1.483, 3.366, 7.569], [9.412, 10.035, 9.564], [3.926, 9.977, 10.809], [9.514, 3.444, 15.134], [5.887, 3.716, 10.126], [8.346, 4.826, 5.098], [10.439, 1.398, 17.966], [3.422, 5.332, 22.092], [10.421, 0.081, 22.089], [8.585, 6.74, 20.275], [6.921, 7.859, 21.901], [5.518, 1.242, 20.274], [2.61, 3.269, 16.238], [3.523, 7.661, 19.795], [7.284, 9.216, 18.622], [5.097, 6.443, 20.251], [5.073, 9.515, 13.138], [10.422, 3.858, 23.477], [3.143, 6.933, 17.917], [8.67, 2.564, 23.849], [0.903, 4.203, 18.39], [1.672, 1.194, 22.371], [1.17, 8.788, 17.424], [5.171, 7.816, 23.857], [3.422, 3.856, 23.474], [2.438, 0.101, 16.285], [5.173, 1.194, 22.371], [9.717, 6.802, 17.886], [3.136, 9.545, 18.918], [6.962, 1.272, 18.045], [3.42, 2.605, 21.888], [8.834, 0.108, 18.56], [1.667, 6.853, 20.235], [1.675, 5.004, 23.908], [3.422, 0.078, 22.086], [8.672, 6.45, 22.388], [1.671, 2.564, 23.842], [3.899, 1.396, 18.071], [10.295, 7.956, 16.302], [8.672, 10.261, 23.905], [10.422, 5.334, 22.096], [6.742, 7.542, 19.758], [10.421, 9.114, 23.484], [2.06, 0.598, 18.295], [10.016, 9.405, 19.512], [5.172, 2.563, 23.843], [10.414, 2.609, 21.89], [8.923, 7.366, 13.403], [5.172, 5.003, 23.907], [10.346, 7.529, 19.701], [10.413, 7.861, 21.902], [8.669, 7.818, 23.863], [6.502, 1.983, 15.043], [6.92, 2.607, 21.889], [9.044, 9.777, 16.608], [8.671, 1.197, 22.374], [6.946, 2.644, 19.72], [5.174, 6.446, 22.385], [6.923, 3.856, 23.476], [8.523, 7.175, 15.451], [1.52, 1.482, 20.053], [4.421, 5.016, 16.771], [3.141, 8.658, 16.69], [3.422, 9.112, 23.48], [6.924, 5.332, 22.093], [1.673, 10.259, 23.902], [10.474, 2.757, 19.589], [5.171, 10.259, 23.903], [1.669, 7.818, 23.855], [8.674, 5.005, 23.909], [5.269, 10.477, 18.758], [2.28, 5.033, 17.105], [6.922, 9.112, 23.483], [0.051, 8.208, 14.249], [1.672, 6.447, 22.385], [6.923, 0.079, 22.089], [3.419, 7.857, 21.9], [8.782, 1.401, 20.175], [1.019, 6.087, 15.933], [5.182, 2.895, 16.903], [3.155, 7.725, 14.995], [8.509, 7.716, 9.116], [5.715, 3.702, 18.781], [0.081, 1.06, 14.077], [5.022, 9.409, 16.929], [6.984, 8.562, 16.373], [6.953, 4.588, 16.465], [0.956, 1.382, 12.005], [5.218, 8.895, 19.999], [8.785, 1.062, 15.204], [2.068, 1.641, 14.876], [8.708, 3.674, 18.93], [1.693, 6.85, 13.732], [4.891, 6.903, 13.456], [9.07, 4.806, 17.082], [2.201, 2.911, 12.977], [9.656, 5.512, 13.375], [7.43, 10.183, 11.798]]}, "structure_after_r2SCAN": {"cell_angstrom": [10.5, 10.5, 29.0], "elements": "O Si Si Si O O O Si O O O Si Si O Si O Si Si Si O Si O O Si O O O Si Si O O O O O Si O O Si O O Si O O O O Si O O Si O O O O Si O Si O O O Si Si O O Si O O O O O O O O O O O O O O O Hf O O O Hf O O O Hf O O Hf O Hf O O O O Hf O O O Hf O O Hf O O Hf Hf Hf O O O Hf O Hf O O O O O Hf Hf Hf Hf O O O Hf Hf O O Hf O O O Hf Hf Hf O Hf O O O O Eu O O O O O Eu O Eu O Eu Eu O Eu Eu Eu O O O", "tags": "00111100000110111001000110100110001110100111110011010100111110001101111012212111111212121221211121122221122121122121221212122111122212221121222111111111111111111111", "positions_angstrom": [[3.377, 3.662, 5.768], [4.443, 4.417, 6.752], [7.256, 6.717, 8.851], [3.592, 3.721, 12.686], [5.975, 6.716, 15.412], [3.318, 7.888, 12.245], [4.053, 10.207, 8.217], [3.452, 9.07, 7.214], [10.32, 10.194, 5.582], [0.429, 7.787, 6.865], [9.6, 4.135, 7.08], [6.884, 9.326, 12.955], [4.56, 0.356, 9.583], [0.727, 4.237, 5.124], [6.371, 2.558, 13.548], [3.338, 5.155, 13.364], [3.765, 9.44, 12.31], [1.226, 7.245, 8.213], [0.24, 4.218, 8.198], [7.145, 7.708, 12.873], [5.361, 7.169, 6.696], [0.87, 9.965, 8.037], [9.397, 2.346, 5.091], [9.622, 8.454, 10.035], [3.654, 3.973, 11.055], [4.699, 8.564, 6.31], [8.409, 1.848, 10.452], [9.644, 3.925, 5.493], [10.428, 0.563, 8.712], [2.725, -0.054, 13.007], [0.671, 1.348, 9.882], [4.219, 6.012, 6.629], [7.773, 5.666, 7.724], [6.551, 6.678, 5.704], [9.212, 3.227, 10.76], [3.913, 1.824, 9.715], [10.204, 3.764, 9.628], [0.819, 9.331, 6.536], [4.796, 3.021, 13.607], [2.749, 7.837, 8.052], [1.814, 3.294, 5.971], [8.201, 4.429, 11.018], [9.984, 3.036, 12.223], [7.695, 9.72, 14.298], [7.753, 3.45, 13.467], [6.624, 4.764, 10.961], [6.019, 4.172, 6.359], [0.948, 5.666, 8.31], [7.131, 0.96, 10.925], [6.173, 0.59, 9.677], [9.992, 1.498, 7.458], [9.609, 8.151, 11.63], [1.41, 1.772, 5.56], [4.387, 3.362, 9.738], [2.364, 9.515, 6.086], [7.235, 5.285, 6.214], [6.607, 6.172, 10.209], [6.375, 1.727, 12.141], [0.564, 7.85, 9.567], [6.109, 5.596, 16.596], [9.327, 3.856, 13.566], [4.112, 3.984, 8.277], [5.928, 7.349, 8.224], [10.37, 1.303, 5.877], [5.926, 4.974, 12.361], [6.854, 6.511, 17.768], [1.483, 3.366, 7.569], [9.418, 10.014, 9.545], [4.068, 9.945, 10.803], [9.781, 3.409, 15.06], [5.971, 3.588, 10.031], [8.346, 4.826, 5.098], [10.728, 1.253, 17.815], [3.75, 5.184, 21.938], [10.749, -0.067, 21.934], [8.926, 6.6, 20.15], [7.249, 7.712, 21.747], [5.86, 1.074, 20.147], [2.843, 3.206, 16.184], [3.849, 7.481, 19.666], [7.689, 8.993, 18.577], [5.422, 6.278, 20.114], [5.253, 9.39, 13.088], [10.75, 3.71, 23.323], [3.392, 6.841, 17.774], [8.998, 2.417, 23.695], [1.178, 4.105, 18.307], [1.999, 1.047, 22.217], [1.478, 8.769, 17.236], [5.499, 7.669, 23.703], [3.75, 3.709, 23.32], [2.809, 0.006, 16.205], [5.501, 1.046, 22.217], [10.044, 6.769, 17.812], [3.403, 9.331, 18.844], [7.291, 1.037, 17.909], [3.748, 2.458, 21.734], [9.153, -0.077, 18.478], [1.984, 6.685, 20.094], [2.003, 4.857, 23.754], [3.749, -0.069, 21.931], [9.0, 6.302, 22.234], [1.999, 2.416, 23.688], [4.08, 1.192, 18.07], [10.578, 7.872, 16.209], [9.0, 10.113, 23.751], [10.75, 5.186, 21.942], [7.075, 7.363, 19.646], [10.749, 8.966, 23.33], [2.243, 0.315, 18.228], [10.495, 9.317, 19.358], [5.5, 2.415, 23.689], [10.742, 2.462, 21.736], [9.072, 7.278, 13.392], [5.5, 4.856, 23.753], [10.683, 7.421, 19.617], [10.741, 7.713, 21.748], [8.997, 7.67, 23.709], [6.588, 1.75, 14.933], [7.248, 2.46, 21.735], [9.327, 9.62, 16.524], [8.999, 1.05, 22.22], [7.268, 2.46, 19.555], [5.502, 6.298, 22.231], [7.251, 3.709, 23.322], [8.799, 6.964, 15.408], [1.784, 1.323, 19.925], [4.642, 4.906, 16.743], [3.435, 8.545, 16.551], [3.75, 8.965, 23.326], [7.252, 5.185, 21.939], [2.001, 10.112, 23.748], [10.776, 2.619, 19.444], [5.498, 10.112, 23.749], [1.997, 7.67, 23.701], [9.001, 4.858, 23.755], [5.48, 10.338, 18.673], [2.51, 4.972, 17.029], [7.25, 8.964, 23.329], [0.215, 8.122, 14.172], [2.0, 6.299, 22.231], [7.25, -0.068, 21.934], [3.747, 7.71, 21.746], [9.102, 1.233, 20.044], [1.248, 6.005, 15.845], [5.251, 2.703, 16.765], [3.348, 7.63, 14.859], [8.453, 7.691, 9.219], [6.02, 3.493, 18.632], [0.094, 0.939, 14.026], [5.293, 9.284, 16.858], [7.26, 8.417, 16.326], [7.143, 4.395, 16.255], [1.055, 1.13, 11.985], [5.532, 8.704, 19.825], [8.83, 1.012, 15.253], [2.088, 1.563, 14.911], [8.998, 3.499, 18.804], [1.843, 6.742, 13.552], [5.075, 6.729, 13.386], [9.26, 4.794, 16.964], [2.33, 2.72, 12.906], [9.742, 5.415, 13.251], [7.505, 10.049, 11.649]]}, "run_times": ["melt and quench of 2 cells with the learned potential PET-MAD, 64 runs (164 atoms): 2,331 to 5,099 s each on 4 vCPUs (AMD EPYC, Intel Xeon).", "r²SCAN relaxation in VASP, 128 runs (164 atoms): 930 to 4,250 s each on 16 vCPUs (AMD EPYC, Intel Xeon).", "HSE06 single point in VASP, 4 runs (164 atoms): 1,273 to 1,551 s each on 16 vCPUs (AMD EPYC)."]}